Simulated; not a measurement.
{"title": "Selective deposition: Ru(tmm)(CO)₃ [tricarbonyl(trimethylenemethane)ruthenium] on a layer of the inhibitor tBuCOOH [pivalic acid] on methylated amorphous SiO₂ (a model of SiOCH), with 2.8 Si–CH₃ and 1.4 OH per nm²", "layer": {"each_molecule_binds_by": "tBuCOOH + OH* → C₅H₉O₂* + H₂O", "molecules_in_the_full_cell": 1, "molecules_per_nm2": 0.7, "note": "The layer is taken as given here, whether or not it would form and last at a process's temperature."}, "notation": "A star marks what is bound to the surface, and an inhibitor's group is written as its formula in square brackets.", "series": [{"series": "Selective deposition: Ru(tmm)(CO)₃ [tricarbonyl(trimethylenemethane)ruthenium] on a layer of tBuCOOH [pivalic acid] on each surface", "what_changes": "the surface"}, {"series": "Selective deposition: each precursor on a layer of tBuCOOH [pivalic acid] on methylated amorphous SiO₂ (a model of SiOCH), with 2.8 Si–CH₃ and 1.4 OH per nm²", "what_changes": "the precursor"}, {"series": "Selective deposition: Ru(tmm)(CO)₃ [tricarbonyl(trimethylenemethane)ruthenium] on a layer of each inhibitor on methylated amorphous SiO₂ (a model of SiOCH), with 2.8 Si–CH₃ and 1.4 OH per nm²", "what_changes": "the inhibitor"}], "method": {"slab": "The slab was cut from a glass that the learned potential PET-MAD-S 1.6 quenched from the melt, and that r²SCAN+rVV10 relaxed to zero stress. Its lower part is held, and the cut bonds there are capped with H or OH. That potential chose which silanols to condense, and CH₃ then took the place of four of the six OH that were left. One OH lies in the open, and the other is sheltered, on a Si that also bears a CH₃. r²SCAN+rVV10 relaxed that, and found none of a learned potential's annealed forms lower. Learned potentials proposed the layer's packing. For this record DFT relaxed all but the 34 held atoms of the slab's 123 (Si₂₉C₉H₂₈O₅₇), in a periodic cell of 12.05 by 12.04 Å at 91° (1.45 nm²) that is 32.5 Å high.", "dft": "Plane-wave PAW DFT in our DFT code, with a cutoff of 540 eV (around which the plane waves fade out), the Γ point alone, Gaussian smearing of 0.01 eV and a dipole correction. Each gas is one molecule in a box, at the same cutoff. Structures were converged on r²SCAN+rVV10's own forces, to 0.05 eV/Å, or at worst 0.1, unless a doubt says otherwise, by our optimiser, in which a learned potential only chooses the next point. Each energy is then a single point with a search for lower electronic states, magnetic ones included. The values in HSE06-D3(BJ), optB88-vdW, rev-vdW-DF2 and ωB97M-V are such single points on r²SCAN+rVV10's structures, and not those methods' own minima or saddles. VASP 6.6.1 repeated r²SCAN+rVV10's single points, with its own PAW datasets and a cutoff of 600 eV.", "search": "The structures were proposed by the potential PET-MAD (PET-MAD-S 1.6, learned from r²SCAN without spin), with D3(BJ) added. For binding, the whole precursor was dropped on the layer from up to 32 starts, and the lowest were briefly annealed with the layer. A reaction's own start counts as bound too, unless the potential's way in to it has a hump that would hinder it. A lower start behind such a hump is noted, or listed as a reaction if it binds by over 1.8 eV. Each search's energies count from the lowest, in DFT, of a few forms of the layer alone, among them any lower one that it had itself made. These reactions were searched, unless a note says otherwise: the sort that is fastest on the clean face and up to two others, at the roomiest places that the layer leaves, and the likeliest of a few sorts of attack on the inhibitor. For each, the precursor was lowered into the layer from up to 32 starts, held with its bonds half made, and annealed. The lowest structures were climbed to saddles, or scanned along those bonds. Where the top was low, the precursor was also drawn back out by stages, to look for a higher point on its way in. DFT then converged the best path's top and its products, but didn't follow the path between them. A saddle has a negative curvature in DFT along the reacting bonds, and may have soft unstable motions besides. Where none was reached, the top is a structure that springs held, without the springs' energy, which can lie above or below the true saddle. Where the way in has a top too, the values are for the one whose free energy at 500 K is estimated to be higher, and each rate takes whichever is higher by its own method and temperature. A second learned potential also annealed some of the best structures, and its structure is used where DFT found that clearly lower. A lower pose or path, or another reaction altogether, may exist.", "states": "All of these are r²SCAN+rVV10's, unless a key names another method. An atom's number is its place in the cell, and a bonded neighbour is any atom within about 1.3 times the sum of the covalent radii, which at a saddle can be a mere contact. Energies count from the surface before the step, with any arriving gas far away. A slab's gap and edges are those of the whole thin slab at its k-points, surface states and underside included, so they aren't the material's own. The dipole is the whole cell's, and is positive where its positive end is on top. The room above a site is the mean distance to the inhibitors' nearest heavy atom from points 1.5, 3 and 4.5 Å above it, each counted up to 6 Å. Positions are those of the precursor and the atoms that hold it, with the vacuum along +z.", "rates": "Rates are by transition-state theory, from each named method's energies on r²SCAN+rVV10's structures, with a value for each temperature. The spread is the range of the methods' logarithms. rev-vdW-DF2 and optB88-vdW are close kin, so their agreement shows little. Gases are ideal, with their translation, rigid rotation, symmetry number and spin. Estimated vibrations come from a rule of ours, which turns a gas's rigid motions into soft vibrations and is fitted to calculated ones, so their prefactors are only typical ones. On 919 calculated states, most of them outside that fit, it misses the free energy's thermal part by 12% on average (about 13-fold in a rate at 280 °C), and by far more with bulky ligands, so it's shifted to match a like calculated state where there is one. For a bulky precursor that is bonded or reacting on an insulator's layer, that shift instead comes from fits of ours to how tightly its structure is held, made on about 4,000 calculated states. With each face left out in turn, they miss those states' thermal part by 5% on average (about threefold in a rate at 250 °C). They're less sure in the most crowded states, and at a top that is no saddle. Every site is taken to cover 0.2 nm², to match the calculated one, to ignore its neighbours and to trap each molecule that strikes it while it's empty. Desorption follows from that by detailed balance. “At once” marks a constant over kT/h, about 10¹³ s⁻¹, where this theory fails and no spread is given. A reaction's rate is how fast an unreacted site is converted for good, if that were its only reaction. A product can fall back until its by-product leaves, or until a further step uses it up, which is assumed to take a second. Only the time that a site spends unreacted is counted, so a rate can exceed that step's. The rate includes the wait for a molecule, so it can't exceed the collisions, and methods that all reach that limit may still differ on the barrier. Tunnelling, other conformers and a weakly bound molecule's free gliding are left out, so the spread isn't the whole error. These are single steps on an ideal face, and not rates of growth."}, "known_errors": ["This method's transition states missed our check against measurements: r²SCAN+rVV10 put 18 of 19, mostly of small molecules on silicon and metals, lower against the gas than experiments do, and was off by 0.38 eV on average (76% of their mean size, or 3.7 decades in a rate at 250 °C), and rev-vdW-DF2 by 0.30 eV (59%). A second check judged r²SCAN+rVV10's mean errors by pass marks that we fixed beforehand. Its measurements are mostly of small molecules, and its desorptions mostly of weakly bound ones, near 200 K. The 55 free-energy barriers to desorption from metals were 22% off, mostly too high, which passes, but is no better than guessing one value for all (rev-vdW-DF2 was 30% off, mostly too low, and misses). Without Au and Ag r²SCAN+rVV10's error is 32%, which would miss. The 31 on bare oxides and graphite were 18% off, which passes (rev-vdW-DF2 was 29% off, and misses). The 20 prefactors of desorption were 1.5 decades off, mostly too high, which only just passes, but is no better than guessing one value for all. The 16 free-energy barriers to a first reaction on metals were 26% off, mostly too low, which misses (rev-vdW-DF2 was 26% off, mostly too low, and misses). The 14 free-energy barriers to a layer's decomposition on metals were 51% off, mostly too high, which misses, and is no better than guessing one value for all (rev-vdW-DF2 was 50% off, and misses). The worst was four times too high, in a perfect layer that left its fragments no free site, and 3 more layers gave no value. The 10 chances that a precursor reacts at a collision were 4.2 decades off, too high in 8, which misses, and is no better than guessing one value for all (rev-vdW-DF2 was 4.0 decades off, too high in 8, and misses). About half of those references are our estimates from the dose that saturates a face, whereas the calculation is for its best site. The 12 chances that H₂ or CH₄ reacts at a collision with a metal were 1.6 decades off, too high in 12, which passes (rev-vdW-DF2 was 1.0 decades off, too high in 10, and passes). The 43 full layers' densities were 27% off, which misses. On metals the outcome was right for 42 of 43 molecules that react on heating, and 18 of 27 that leave whole, which misses. Another 5 of its slowest cases hadn't ended. No rate was checked for a precursor of Mo, Ru or Hf, on a native oxide, or for any precursor on a layer.", "The layer is one packing in a small periodic cell, on an ideal slab, and a missing molecule repeats in every cell. A real layer has a range of gaps, and boundaries and dirt, and can spread aside to make room. A co-reactant can also change it, as by hydrolysing a silane's remaining ligands. So these numbers don't say whether a real film grows. No barrier in a layer has been checked against a measurement.", "Forty cases on layers were searched again, from another seed and with twice the effort. In r²SCAN+rVV10, 76 bound states moved by 0.06 eV on average (5% of the binding), and three were lower by 0.2 to 0.9 eV. 126 reactions' tops moved by 0.15 eV (13% of their mean distance from the gas's level): 12 were lower by 0.2 to 1.3 eV, and 14 higher by 0.2 to 1.0. So the fastest rate at 250 °C moved over a hundredfold on 17 of 75 faces. Both searches share their potentials and their rules for sites, and can miss the same path.", "Outside the rates, energies are electronic ones, extrapolated to no smearing, with no zero-point, thermal or entropy terms and no spin–orbit coupling. They hold for this slab and coverage, and the slab's size wasn't varied for this case.", "These are calculated steps on ideal slabs, and no forecast of whether or where a film grows, even where the methods agree. A rule that we built on such steps called 22 of 50 published cases of selective deposition rightly (44%), where always saying “no selectivity” gets 25.", "The SiOCH slab may not be in its lowest form. "], "doubts": ["This is one patch of 1.5 nm² of one glass, whose sites differ from each other and from other patches'. It has strained small rings, and hollows about 5 Å deep. Its methyls are all on top, where a real low-k film also has them inside, and often pores."], "on_the_full_layer": {"the_layer_alone": {"room_above_the_roomiest_site_Å": 6.0, "gap_eV": {"r²SCAN+rVV10": 5.59, "HSE06-D3(BJ)": 6.64}, "band_edges_from_the_vacuum_eV": {"r²SCAN+rVV10": {"highest_filled": -6.62, "lowest_empty": -1.03}, "HSE06-D3(BJ)": {"highest_filled": -7.49, "lowest_empty": -0.85}}, "dipole_e_Å": 0.17}, "binding": {"value": {"quantity": "adsorption energy of the whole precursor, which is negative where it binds", "eV": {"r²SCAN+rVV10": -0.55, "HSE06-D3(BJ)": -0.63, "optB88-vdW": -0.76, "rev-vdW-DF2": -0.5, "ωB97M-V": -0.59, "r²SCAN+rVV10 in VASP": -0.56}, "agreement": "The slab's 5 methods with dispersion agree on the sign, and span 0.26 eV, or 47% of r²SCAN+rVV10's value."}, "held_by": "no bond or hydrogen bond, going by distances", "shortest_distances_Å": {"its H to the face's Si": 2.95}, "height_of_its_Ru_above_the_undisturbed_layer's_highest_heavy_atom_Å": 0.1, "bader_charge_of_the_bound_molecule_e": -0.01}, "reactions": [{"sort": "addition of the face's O–H to its tmm ligand and its Ru", "equation": "O–H* + Ru(tmm)(CO)₃ → O–Ru(CO)₃(tmm·H)*"}, {"sort": "loss of its CO to the gas", "equation": "Ru(tmm)(CO)₃ → Ru(tmm)(CO)₂* + CO"}, {"sort": "an attack at a lone pair of the inhibitor's O", "equation": "[C₅H₉O₂]* + Ru(tmm)(CO)₃ → [C₅H₉O₂]Ru(tmm)(CO)₂* + CO", "outcome": "DFT converged a saddle. On the way in between the inhibitors, the potential found no hump that lay above both its own top of the reaction and a level 1.1 eV under the gas.", "doubts": ["Its by-product was started where a simple model of dispersion holds it well, so it may bind more strongly elsewhere on the surface.", "Some of these results are doubtful; see the notes after them."], "values": [{"quantity": "energy of the saddle, from the layer and the gas apart", "eV": {"r²SCAN+rVV10": 1.63, "HSE06-D3(BJ)": 1.56, "optB88-vdW": 1.27, "rev-vdW-DF2": 1.72, "ωB97M-V": 1.31, "r²SCAN+rVV10 in VASP": 1.62}, "agreement": "The slab's 5 methods with dispersion agree on the sign, and span 0.45 eV, or 28% of r²SCAN+rVV10's value."}, {"quantity": "barrier, from the bound precursor to the saddle", "eV": {"r²SCAN+rVV10": 2.18, "HSE06-D3(BJ)": 2.19, "optB88-vdW": 2.03, "rev-vdW-DF2": 2.21, "ωB97M-V": 1.9, "r²SCAN+rVV10 in VASP": 2.18}, "agreement": "The slab's 5 methods with dispersion span 0.31 eV, or 14% of r²SCAN+rVV10's value."}, {"quantity": "reaction energy with all the products on the surface, from the layer and the gas apart", "eV": {"r²SCAN+rVV10": 1.22, "HSE06-D3(BJ)": 1.17, "optB88-vdW": 0.88, "rev-vdW-DF2": 1.31, "ωB97M-V": 0.9, "r²SCAN+rVV10 in VASP": 1.21}, "agreement": "The slab's 5 methods with dispersion agree on the sign, and span 0.43 eV, or 35% of r²SCAN+rVV10's value."}, {"quantity": "reaction energy with its last product in the gas, from the layer and the gas apart", "eV": {"r²SCAN+rVV10": 1.4, "HSE06-D3(BJ)": 1.37, "optB88-vdW": 1.13, "rev-vdW-DF2": 1.48, "ωB97M-V": 1.1, "r²SCAN+rVV10 in VASP": 1.4}, "agreement": "The slab's 5 methods with dispersion agree on the sign, and span 0.38 eV, or 27% of r²SCAN+rVV10's value."}], "states": [{"state": "the reaction's top", "energy_eV": 1.63, "lengths_Å": {"Ru124–O114": 2.85, "Ru124–C135": 3.04}, "height_of_its_Ru_above_the_undisturbed_layer's_highest_heavy_atom_Å": -1.7, "bonded_neighbours_Å": {"O114": "C112 1.21", "Ru124": "C137 1.86, C139 1.89, C126 2.06, C128 2.13, C125 2.25, C127 2.27", "C135": "O136 1.13"}, "bader_charges_e": {"O114": -1.22, "Ru124": 0.86, "C135": 1.18}, "gap_eV": {"r²SCAN+rVV10": 2.93, "HSE06-D3(BJ)": 3.84}, "dipole_e_Å": -0.14}, {"state": "the products on the surface", "energy_eV": 1.22, "lengths_Å": {"Ru124–O114": 2.22, "Ru124–C135": 5.49}, "height_of_its_Ru_above_the_undisturbed_layer's_highest_heavy_atom_Å": -1.6, "bonded_neighbours_Å": {"O114": "C112 1.22, Ru124 2.22", "Ru124": "C137 1.86, C139 1.89, C126 2.06, C128 2.16, C125 2.24, C127 2.26, O114 2.22", "C135": "O136 1.13"}, "bader_charges_e": {"O114": -1.21, "Ru124": 0.94, "C135": 1.21}, "gap_eV": {"r²SCAN+rVV10": 3.4, "HSE06-D3(BJ)": 4.37}, "dipole_e_Å": -0.2}, {"state": "the surface without what leaves", "energy_eV": 1.4, "lengths_Å": {"Ru124–O114": 2.23}, "height_of_its_Ru_above_the_undisturbed_layer's_highest_heavy_atom_Å": -1.6, "bonded_neighbours_Å": {"O114": "C112 1.22, Ru124 2.23", "Ru124": "C137 1.86, C139 1.89, C126 2.06, C128 2.16, C125 2.24, C127 2.25, O114 2.23"}, "bader_charges_e": {"O114": -1.21, "Ru124": 0.93}, "gap_eV": {"r²SCAN+rVV10": 3.39, "HSE06-D3(BJ)": 4.36}, "dipole_e_Å": -0.2}], "notes_on_the_results": {"doubts": ["Its saddle wasn't followed down to the reactants and the products."]}}], "rates": {"celsius": [150, 250, 350], "gas_pressure_Pa": 10, "log10_collisions_with_a_site_per_second": [4.2, 4.2, 4.1], "the_whole_molecule": {"vibrations": "estimated", "entropy_of_adsorption_J_per_mol_K_at_250_C_and_1_bar": -184, "desorption": {"log10_rate_constant_per_second": {"r²SCAN+rVV10": [12.3, "at once", "at once"], "rev-vdW-DF2": ["at once", "at once", "at once"], "optB88-vdW": [9.8, 11.3, 12.3], "HSE06-D3(BJ)": [11.4, 12.6, "at once"], "ωB97M-V": [11.9, 13.0, "at once"]}}, "log10_share_of_sites_taken_if_it_did_not_react": {"r²SCAN+rVV10": [-8.1, -9.1, -9.8], "rev-vdW-DF2": [-8.8, -9.7, -10.3], "optB88-vdW": [-5.6, -7.2, -8.2], "HSE06-D3(BJ)": [-7.1, -8.4, -9.2], "ωB97M-V": [-7.7, -8.8, -9.6], "spread": [3.2, 2.5, 2.1]}}, "reactions": [{"equation": "O–H* + Ru(tmm)(CO)₃ → O–Ru(CO)₃(tmm·H)*"}, {"equation": "Ru(tmm)(CO)₃ → Ru(tmm)(CO)₂* + CO"}, {"equation": "[C₅H₉O₂]* + Ru(tmm)(CO)₃ → [C₅H₉O₂]Ru(tmm)(CO)₂* + CO, where the inhibitor's group is in square brackets", "vibrations": "estimated", "over_its_transition_state_from_the_bound_molecule": {"log10_prefactor_per_second_at_250_C": 12.8, "log10_rate_constant_per_second": {"r²SCAN+rVV10": [-12.8, -7.9, -4.6], "rev-vdW-DF2": [-13.2, -8.2, -4.8], "optB88-vdW": [-11.0, -6.4, -3.3], "HSE06-D3(BJ)": [-12.9, -8.0, -4.6], "ωB97M-V": [-9.4, -5.2, -2.3], "spread": [3.8, 3.0, 2.5]}}, "log10_rate_per_site_per_second_if_it_were_the_only_reaction": {"r²SCAN+rVV10": [-20.9, -17.1, -14.4], "rev-vdW-DF2": [-22.0, -17.9, -15.2], "optB88-vdW": [-16.6, -13.6, -11.5], "HSE06-D3(BJ)": [-20.0, -16.4, -13.9], "ωB97M-V": [-17.1, -14.0, -11.9], "spread": [5.4, 4.3, 3.7]}}]}}, "run_times": ["annealing of the layer with the learned potential PET-MAD and D3(BJ) (123 atoms): 344 s on 16 vCPUs (Intel Xeon).", "search for the precursor's poses on the layer with the learned potential PET-MAD and D3(BJ) (140 atoms): 776 s on 16 vCPUs (Intel Xeon).", "search for the precursor's reaction in the layer with the learned potential PET-MAD and D3(BJ), 3 runs (140 atoms): 2,078 to 2,658 s each on 16 vCPUs (AMD EPYC, Intel Xeon).", "r²SCAN+rVV10 relaxation of a molecule in our DFT code, with the learned potential PET-MAD choosing the steps, 2 runs (2 to 17 atoms): 14 to 42 s each on 8 vCPUs (AMD EPYC).", "r²SCAN+rVV10 single point of a molecule in our DFT code, with a search for lower electronic states, 2 runs (2 to 17 atoms): 18 to 45 s each on 8 vCPUs (AMD EPYC).", "r²SCAN+rVV10 relaxation in our DFT code, with the learned potential PET-MAD choosing the steps, 12 runs (123 to 140 atoms): 37 to 1,083 s each on 16 vCPUs (AMD EPYC, Intel Xeon).", "anneals by molecular dynamics, and relaxations with a learned potential, and not DFT, 5 runs (140 atoms): 49 to 192 s each on one shared H100.", "r²SCAN+rVV10 single point in our DFT code, with a search for lower electronic states, 10 runs (123 to 140 atoms): 94 to 351 s each on 16 vCPUs (AMD EPYC, Intel Xeon).", "r²SCAN+rVV10 search for a saddle in our DFT code, with the learned potential PET-MAD choosing the steps, 4 runs (140 atoms): 157 to 540 s each on 16 vCPUs (AMD EPYC, Intel Xeon).", "r²SCAN+rVV10 held relaxation in our DFT code, with the learned potential PET-MAD choosing the steps, 2 runs (140 atoms): 47 to 60 s each on 16 vCPUs (AMD EPYC).", "rev-vdW-DF2 single point in our DFT code, with a search for lower electronic states, 2 runs (123 to 140 atoms): 44 to 59 s each on 16 vCPUs (AMD EPYC).", "optB88-vdW single point in our DFT code, with a search for lower electronic states, 2 runs (123 to 140 atoms): 44 to 70 s each on 16 vCPUs (AMD EPYC, Intel Xeon).", "HSE06-D3(BJ) single point in our DFT code, with a search for lower electronic states, 2 runs (123 to 140 atoms): 232 to 327 s each on 16 vCPUs (AMD EPYC, Intel Xeon).", "ωB97M-V single point in our DFT code, with a search for lower electronic states (123 atoms): 1,552 s on 16 vCPUs (Intel Xeon).", "rev-vdW-DF2 single point of a molecule in our DFT code, with a search for lower electronic states, 2 runs (2 to 17 atoms): 12 to 36 s each on 8 vCPUs (AMD EPYC).", "optB88-vdW single point of a molecule in our DFT code, with a search for lower electronic states, 2 runs (2 to 17 atoms): 10 to 38 s each on 8 vCPUs (AMD EPYC).", "HSE06-D3(BJ) single point of a molecule in our DFT code, with a search for lower electronic states (17 atoms): 16 s on one H200.", "ωB97M-V single point of a molecule in our DFT code, with a search for lower electronic states (17 atoms): 24 s on one H200.", "HSE06-D3(BJ) single point of a molecule in our DFT code, with a search for lower electronic states (2 atoms): 11 s on 8 vCPUs (AMD EPYC).", "ωB97M-V single point of a molecule in our DFT code, with a search for lower electronic states (2 atoms): 28 s on 8 vCPUs (AMD EPYC).", "rev-vdW-DF2 single points on 8 structures in our DFT code, with a search for lower electronic states (140 atoms): 1,137 s on 16 vCPUs (Intel Xeon).", "optB88-vdW single points on 8 structures in our DFT code, with a search for lower electronic states (140 atoms): 420 s on 16 vCPUs (AMD EPYC).", "HSE06-D3(BJ) single points on 8 structures in our DFT code, with a search for lower electronic states (140 atoms): 4,487 s on 16 vCPUs (Intel Xeon).", "a run of our DFT code that needed more memory, 2 runs (140 atoms): 905 to 3,630 s each on 16 vCPUs (AMD EPYC, Intel Xeon).", "ωB97M-V single points on 8 structures in our DFT code, with a search for lower electronic states (140 atoms): 3,548 s on 32 vCPUs (AMD EPYC).", "ωB97M-V single point in our DFT code, with a search for lower electronic states (140 atoms): 1,643 s on 32 vCPUs (AMD EPYC)."]}